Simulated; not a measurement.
{"formula": "BiScMoO6", "space_group": "P-31c", "property": "effective masses", "method": {"name": "r²SCAN without spin–orbit coupling or phonons, as the bare bands' conductivity masses, averaged over each edge's carriers at 300 K", "program": "The DFT code and BoltzTraP2 26.3.1", "known_error": "In our tests against HSE06 with spin–orbit coupling, r²SCAN's mean masses were 8% off for the electrons of 12 semiconductors and 13% off for the holes of nine, which were mostly too light."}, "notes": ["A carrier's mass is the harmonic mean over directions.", "The distance to the next band is the least at one k-point, among the states within 0.1 eV of the edge.", "Spin–orbit coupling on its heavy atoms can change the masses markedly.", "The remaining notes are on the crystal's structure and ground state.", "With spin–orbit coupling a gap in r²SCAN is usually too narrow, so it needn't be nearer the real one than the gap without."], "structure": {"cell": {"a": 5.303, "c": 9.745}, "sites": [["Bi", "2b", 0, 0, 0], ["Sc", "2c", "1/3", "2/3", 0.25], ["Mo", "2d", "2/3", "1/3", 0.25], ["O", "12i", 0.0238, 0.3769, 0.6398]], "relaxed_in": "r²SCAN", "starting_structure": "a calculated one from the Alexandria database"}, "values": {"electron_mass_mₑ": 0.78, "electron_masses_by_direction_mₑ": {"in the ab plane": 0.89, "along c": 0.64}, "electron_density_of_states_mass_mₑ": 1.7, "effective_density_of_conduction_states_at_300_K_per_cm3": 5.7e+19, "conduction_bottom_at": "M", "distance_to_the_next_conduction_band_eV": 0.51, "hole_mass_mₑ": 0.55, "hole_masses_by_direction_mₑ": {"in the ab plane": 0.51, "along c": 0.65}, "hole_density_of_states_mass_mₑ": 0.54, "effective_density_of_valence_states_at_300_K_per_cm3": 9.9e+18, "valence_top_at": "Γ", "distance_to_the_next_valence_band_eV": 1.11}, "ground_state": {"method": "r²SCAN", "program": "dft", "energy_above_hull_meV_per_atom": 75, "magnetic_order": "none"}, "notes_on_the_results": {"notes": ["The remaining notes are on the crystal's structure and ground state.", "At its size, the gap in r²SCAN is typically 20 to 40% too narrow, by our tests, and can be under half the real one."]}, "run_times": {"this_property": ["r²SCAN single point with band energies (18 atoms, 48 k-points, bands at 40 k-points): 16 s on 4 vCPUs (AMD EPYC).", "r²SCAN single point with band energies, 4 runs (18 atoms, 48 k-points): from 11 s (bands at 154 k-points) to 25 s (bands at 320 k-points) on 16 vCPUs (AMD EPYC), summing to 68 s.", "BoltzTraP2, band interpolation and Boltzmann transport (18 atoms, 3 bands, 325 irreducible k-points): 6 s on 4 vCPUs (AMD EPYC).", "Together these used 20 vCPU-minutes."]}}